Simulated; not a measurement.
{"formula": "MgRhIrIn", "space_group": "F-43m", "property": "Mössbauer parameters", "of": {"nucleus": "193Ir"}, "method": {"name": "r²SCAN", "program": "dft", "known_error": "In our tests its isomer shifts missed 7 measured ones by 0.12 mm/s on average, of a range of 2.5, but none was in an alloy."}, "notes": ["The parameters are for atoms at rest. They are calculated with harder PAW data than usual. Velocities are for the γ ray of 73 keV.", "The isomer shift is against Ir metal, from the density at the nucleus by a straight line that is fitted to the measured shifts of 7 sites. So few sites make the known error itself unsure, and five of them are complex ions, which we calculated in salts of our own choice.", "The values leave out spin–orbit coupling."], "structure": {"cell": {"a": 6.305}, "sites": [["Mg", "4a", 0, 0, 0], ["Rh", "4c", 0.25, 0.25, 0.25], ["Ir", "4d", 0.75, 0.75, 0.75], ["In", "4b", 0.5, 0.5, 0.5]], "relaxed_in": "r²SCAN", "starting_structure": "a calculated one from the Alexandria database"}, "values": {"sites": {"Ir": {"isomer_shift_mm_per_s": -1.03, "quadrupole_splitting_mm_per_s": 0}}}, "ground_state": {"method": "r²SCAN", "program": "dft", "energy_above_hull_meV_per_atom": 21, "magnetic_order": "none"}, "notes_on_the_results": {"notes": ["By Löwdin's projections, Ir's d orbitals hold 8.41 electrons. These counts move charge from anions to cations, so they compare only between sites with like neighbours, and to about 0.03 electron."]}, "run_times": {"this_property": ["r²SCAN single point with electric field gradients, 2 runs (4 atoms, 800 eV cutoff): 38 s (18×18×18 k-mesh) and 77 s (25×25×25 k-mesh) on 4 vCPUs (AMD EPYC).", "r²SCAN single point (4 atoms, 15×15×15 k-mesh): 11 s on 4 vCPUs (AMD EPYC).", "Together these used 8.4 vCPU-minutes."]}}